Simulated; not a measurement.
{"formula": "CaBi6V4O20", "space_group": "P-1", "property": "point defect", "of": {"defect": "Ca on Bi's site", "site": ["Bi", "2i", 0.4205, 0.7896, 0.0699]}, "method": {"name": "r²SCAN supercell at one k-point, searched from several starting structures in PBEsol, relaxed in VASP, given its energies by single points in our DFT code, corrected for its size, and set against HSE06's band edges", "program": "VASP 6.6.1 for the supercells' structures, with our DFT code for their energies, our DFT code for the band edges and the permittivity, and pydefect 0.10.1 for the correction", "known_error": "This sort of defect wasn't checked systematically, but donors' levels deeper than 0.1 eV were 0.4 eV from measured ones on average, and anion vacancies' 0.6 eV; formation energies were 0.5 eV off for Schottky and Frenkel pairs, nearly all in halides, and a like calculation of neutral oxygen vacancies was 0.8 eV off. All those tests but the oxygen vacancies' had VASP's energies for the supercells, and not our DFT code's. The cells weren't relaxed again in our DFT code, which would usually change the energies only slightly."}, "notes": ["The remaining notes are on the crystal's structure and ground state.", "With spin–orbit coupling a gap in r²SCAN is usually too narrow, so it needn't be nearer the real one than the gap without."], "caution": "Some of these results are doubtful; see the notes after them.", "values": {"host_band_gap_eV": 3.98, "stable_charges": [1, -1], "further_charges_may_be_stable": true, "transition_levels": [{"charges": "+1/-1", "above_valence_band_eV": 0.27, "below_conduction_band_eV": 3.72}], "formation_energy_with_fermi_level_at_valence_band_top_eV": {"+1": null, "-1": 2.31}, "formation_energy_with_fermi_level_in_mid_gap_eV": 0.32, "growth_for_these_energies": {"favours_the_defect": "most", "chemical_potentials_from_elements_at_0_K_eV": {"Ca": -6.38, "Bi": -1.83}, "in_equilibrium_with": ["O₂ gas at 1000 K and 1 bar", "solid BiVO₄ from the Materials Project", "solid CaBiVO₅ from the Materials Project"]}, "opposite_growth": {"chemical_potentials_from_elements_at_0_K_eV": {"Ca": -5.54, "Bi": 0.0}, "in_equilibrium_with": ["solid BiVO₄ from the Materials Project", "solid Bi₆V₃O₁₆ from the Materials Project"], "adds_to_formation_energy_eV": 1.0}}, "structure": {"cell": {"a": 7.069, "b": 7.882, "c": 9.441, "alpha": 106.35, "beta": 94.35, "gamma": 112.91}, "sites": [["Ca", "1a", 0, 0, 0], ["Bi", "2i", 0.1975, 0.7113, 0.6714], ["Bi", "2i", 0.3491, 0.1334, 0.5214], ["Bi", "2i", 0.4205, 0.7896, 0.0699], ["V", "2i", 0.0553, 0.2704, 0.7635], ["V", "2i", 0.3363, 0.3845, 0.2543], ["O", "2i", 0.0611, 0.8052, 0.4214], ["O", "2i", 0.0961, 0.2243, 0.2652], ["O", "2i", 0.1181, 0.8355, 0.1341], ["O", "2i", 0.1653, 0.5232, 0.8351], ["O", "2i", 0.2462, 0.1882, 0.7595], ["O", "2i", 0.3366, 0.9094, 0.8939], ["O", "2i", 0.3449, 0.2925, 0.0697], ["O", "2i", 0.3565, 0.6188, 0.3082], ["O", "2i", 0.4488, 0.9651, 0.6286], ["O", "2i", 0.4675, 0.6226, 0.6332]], "relaxed_in": "r²SCAN", "starting_structure": "a calculated one from the Materials Cloud three-dimensional crystals database, as copied in the data set Massive Atomic Diversity"}, "ground_state": {"method": "r²SCAN", "program": "our DFT code", "energy_above_hull_meV_per_atom": 0, "magnetic_order": "none"}, "notes_on_the_results": {"notes": ["Charges from +1 to −1 were calculated, in a supercell of 93 atoms whose images lie 10.5 Å apart. There, at one mean-value k-point, away from Γ, VASP relaxed eleven defect structures with PBEsol, and then, with r²SCAN, the best at each charge that the defect held. A relaxation stops, often at its first step in the second functional, once it is predicted to gain under 4 meV more in the first or 8 meV in the second, and that gain is counted. One that runs out of steps may have up to 50 meV left. The size correction (after Kumagai and Oba) uses a static permittivity of 23 to 79 by axis. Of three sites it is on the one that is lowest at a charge of −1, by 0.10 and 0.15 eV in PBEsol. Its other charges were started only there, and on another site its levels may differ.", "Aligned by the mean electrostatic potential, HSE06's valence-band top lies 0.47 eV below r²SCAN's, and its conduction-band bottom 0.43 eV above r²SCAN's, whose gap is 3.08 eV with the supercell's settings. These values leave out spin–orbit coupling, which narrows the ground state's gap by 0.16 eV. Unless it is said below, a deep level stays put while those edges move, so its depth changes by that edge's shift.", "The formation energies and levels are from single points in our DFT code with r²SCAN, at the same k-point, on the structures that VASP relaxed: the perfect cell's and the defect's at charges of +1 and −1, and also as the trapped hole distorts it. The elements' energies are our DFT code's too, as the chemical potentials are. The structures, the spins, the orbitals that decide which states count and the relaxation that follows a capture are VASP's. So are r²SCAN's own gap and band edges above.", "The level (+1/−1) takes more than one electron at once, but there the charge 0 lies 0.07 eV higher with its hole self-trapped (and its self-interaction taken out), so near that a negative U isn't shown.", "At a charge of −1, it has 8 O at 2.37 to 2.71 Å, where Bi had 7 O at 2.23 to 2.79 Å. At a charge of +1, it has 8 O at 2.39 to 2.66 Å, where Bi had 7 O at 2.23 to 2.79 Å, and lies 0.5 Å off the site, and two O have formed a bond of 1.50 Å.", "The following capture's numbers are only for information, and aren't settled, since one of its two states is never stable. At a charge of 0 the defect can capture an electron from the conduction-band bottom, which frees 3.79 eV. The atoms then move, by 4.4 amu^½ Å in mass-weighted distance, and give 1.00 eV to phonons, so the emission peaks at 2.78 eV. Of that relaxation, 0.25 eV is the correction for the cell's size, mostly for the ions' polarisation beyond it. The motion and its forces are only those within the cell. By the forces that set off that motion, the phonons' mean energy is 43 meV, and so the Huang–Rhys factor is 23. That makes the band 0.49 eV wide at half its height in the cold, and 0.59 eV at 300 K. The two states' parabolas cross 1.9 eV up, which is the classical barrier to capture without light. Any error in HSE06's gap passes into these energies. This capture is at the level (0/−1), 0.20 eV above the valence-band top and 3.79 eV below the conduction-band bottom. That isn't among the levels above, since the state at a charge of 0 misses being stable by 0.07 eV where it comes nearest. In that state the hole traps itself. 72% of its orbital is on one O. The O's 2 bonds to Bi, of 2.10 to 2.24 Å, lengthen by between 0.08 and 0.15 Å, and its 2 bonds to Ca, of 2.37 to 2.53 Å, lengthen by between 0.19 and 0.26 Å.", "With the Fermi level at the valence-band top, the formation energy is 2.11 eV at a charge of 0. By these runs that charge is never stable.", "O₂ is taken as no richer than at 1000 K and 1 bar, and all else is at 0 K. With the Fermi level less than 1.67 eV below the conduction-band bottom its energy is below zero, so it would form until it had pushed the Fermi level back.", "The level (+1/−1) lies inside r²SCAN's own valence band, and would leave the gap if it moved with that edge to HSE06's. This Ca has no valence electron left to give once the defect's charge is −1, so at +1 the further holes are on the host's atoms. Only the nearest neighbours are listed, so longer bonds may be left out. In such a compound of Bi and V, HSE06's gap may be too wide as well as too narrow, and the levels' depths err with it. The edges' error also passes into the formation energies of charged states, and of those with a shallow or localised carrier.", "With two or more holes, this defect may have a lower structure than the search found, since two O atoms can then bond, and not every pair was tried. So the values that this is likeliest to change aren't given, and the others are for the structures that were found.", "The remaining notes are on the crystal's structure and ground state.", "The ground state's band edges weren't searched for again with spin–orbit coupling, so its gap with that may be too wide.", "Without spin–orbit coupling, a wide gap in r²SCAN of an oxide of Bi is typically within about 10% of the measured edge of absorption."]}, "run_times": {"this_property": ["Our DFT code, r²SCAN single point (31 atoms, 24 k-points): 11 s on 16 vCPUs (AMD EPYC).", "Our DFT code, HSE06 single point with band energies (31 atoms, 18 k-points, bands at 4 k-points): 3.7 min on 16 vCPUs (AMD EPYC).", "Our DFT code, r²SCAN single point with band energies (31 atoms, 48 k-points, bands at 4 k-points): 14 s on 16 vCPUs (AMD EPYC).", "Our DFT code, r²SCAN DFPT Γ-point phonons, permittivity and Born charges with their ground state (31 atoms, 24 k-points, further k-points of its own for the field's response): 2.0 min on 16 vCPUs (AMD EPYC).", "Our DFT code, r²SCAN DFPT Γ-point phonons with their ground state (31 atoms, 100 k-points): 6.3 min on 16 vCPUs (AMD EPYC).", "pydefect, finite-size charge corrections, 20 runs: 2 to 4 s each on 4 vCPUs, summing to 56 s.", "Our DFT code, r²SCAN single point, 4 runs (93 atoms, 1 k-point): from 1.8 min (charged cell) to 2.6 min on 4 vCPUs (Intel Xeon), summing to 8.8 min.", "Our DFT code, r²SCAN single point with band energies (31 atoms, 48 k-points, bands at 13 k-points): 54 s on 4 vCPUs (Intel Xeon).", "Its runs, timed or not, include those on the perfect crystal, and any on an element, but not those behind its hull of competing phases."]}}